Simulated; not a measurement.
{"formula": "CoRh2Ir8", "space_group": "C2/m", "property": "relaxed structure and formation energy", "method": {"name": "r²SCAN", "program": "our DFT code", "known_error": "On magnetic metals in our tests, it missed measured formation enthalpies by 0.08 eV per atom and volumes by 2% on average. Its competing phases and elements may have used any of our builds. Put on one zero, their energies agreed within 0.13 meV per atom in nine of ten, but about one magnetic run in fifty ended in another state."}, "notes": ["A learned potential took the relaxation's first steps, and DFT finished it. No distortion of lower symmetry was looked for, except any that an order of spins or orbitals brings, so the crystal may be unstable against one.", "The values with spin–orbit coupling rest on a further run, with no atom moved and the spins started along c. All the others leave it out. In our tests on six compounds, our DFT code and VASP differed by 0.01 eV per atom on average in the coupling's effect on the formation energy.", "The hull is built from a list of measured and predicted phases of these elements, in the same method. Most of those were relaxed by a learned potential and then loosely by DFT, which in a few left the potential's cell as it was.", "In our tests the cohesive energies of 22 transition metals missed by 0.4 eV per atom on average, and a compound carries its elements' errors in proportion.", "The states at the Fermi level are averaged over about 0.1 eV.", "A label such as Ir1 counts that element's sites, in the structure's order.", "The formation energy is relative to ferromagnetic fcc Co (lower in r²SCAN than its usual form), fcc Rh and fcc Ir.", "Our list of phases has no other structure of this formula, so none was compared.", "r²SCAN puts the magnetic metals Cr, Fe and Co too low in energy beside many of their compounds, so one that has been made can seem unstable, most of all where that element is among its competing phases. In our tests, the formation energies of CoSb, Co₂P, Zr₂Co, HfCo₂, FeGe, FeSi and Cr₃Si lay about 0.1 to 0.2 eV per atom above measured ones, but those of Pt's alloys with Cr or Fe (CrPt₃, FePt, FePt₃ and Fe₃Pt) lay about as far below.", "r²SCAN can give a metal moments that are too large, or that the real one lacks, and can choose the wrong order."], "values": {"formation_energy_eV_per_atom": -0.003, "energy_above_hull_meV_per_atom": 14, "cohesive_energy_eV_per_atom": 6.6, "band_gap_eV": 0.0, "states_at_fermi_level_per_eV_per_atom": 0.97, "unenhanced_sommerfeld_coefficient_mJ_per_K2_per_mol_of_atoms": 2.28, "density_g_per_cm3": 19.63, "volume_Å3_per_atom": 13.86, "magnetic_order": "antiferromagnetic", "kind_of_order_is_decided_in_this_method": true, "net_moment_μB_per_formula_unit": 0.0, "formation_energy_with_spin_orbit_eV_per_atom": -0.013, "band_gap_with_spin_orbit_eV": 0.0, "states_at_fermi_level_with_spin_orbit_per_eV_per_atom": 0.96, "dimensions_of_bonding": 3, "is_polar": false, "nearest_neighbours_Å": {"Ir–Ir": 2.66, "Co–Ir": 2.68, "Rh–Ir": 2.69}, "neighbours": {"Co": "12 Ir (10 at 2.68 and 2 at 2.69 Å) [cuboctahedron]", "Rh": "10 Ir at 2.69 to 2.73 Å and 2 Rh at 2.71 Å [cuboctahedron]", "Ir1": "8 Ir (4 at 2.68, 2 at 2.70 and 2 at 2.71 Å), 1 Co at 2.69 Å and 3 Rh (1 at 2.70 and 2 at 2.71 Å) [cuboctahedron]", "Ir2": "1 Co at 2.68 Å, 8 Ir at 2.68 to 2.73 Å and 3 Rh (2 at 2.69 and 1 at 2.70 Å) [cuboctahedron]", "Ir3": "7 Ir at 2.66 to 2.72 Å, 2 Co at 2.68 Å and 3 Rh (2 at 2.70 and 1 at 2.73 Å) [cuboctahedron]", "Ir4": "9 Ir at 2.66 to 2.73 Å, 2 Co at 2.68 Å and 1 Rh at 2.72 Å [cuboctahedron]"}, "shortest_distances_of_other_pairs_Å": {"Co–Rh": 3.8, "Co–Co": 3.81}, "lowest_mixture_of_other_formulas": [{"formula": "RhIr8", "space_group": "I4/mmm", "share_of_atoms": 0.545, "formation_energy_eV_per_atom": -0.012, "structure_is_from": "Alexandria"}, {"formula": "RhIr2", "space_group": "Immm", "share_of_atoms": 0.364, "formation_energy_eV_per_atom": -0.027, "structure_is_from": "Alexandria"}, {"formula": "Co", "share_of_atoms": 0.091}], "energy_above_that_mixture_meV_per_atom": 14}, "structure": {"cell": {"a": 13.746, "b": 3.814, "c": 6.027, "beta": 105.22}, "sites": [["Co", "2a", 0, 0, 0], ["Rh", "4i", 0.2721, 0, 0.3611], ["Ir", "4i", 0.0902, 0, 0.4543], ["Ir", "4i", 0.1801, 0, 0.9068], ["Ir", "4i", 0.3648, 0, 0.8204], ["Ir", "4i", 0.4559, 0, 0.2693]], "relaxed_in": "r²SCAN", "before_relaxation": {"source": "a calculated one from the Alexandria database", "space_group": "C2/m", "cell": {"a": 13.859, "b": 3.834, "c": 6.077, "beta": 105.25}, "sites": [["Co", "2a", 0, 0, 0], ["Rh", "4i", 0.2716, 0, 0.3608], ["Ir", "4i", 0.0898, 0, 0.4546], ["Ir", "4i", 0.1799, 0, 0.9066], ["Ir", "4i", 0.3657, 0, 0.8221], ["Ir", "4i", 0.456, 0, 0.2687]]}}, "run_times": {"relaxation_and_ground_state": ["The learned potential PET-OMat, first guess at the structure, which DFT may not use (11 atoms): 8 s on 4 vCPUs (AMD EPYC).", "Our DFT code, r²SCAN single point, 2 runs (11 atoms): 14 s (225 k-points, light settings) and 16 s (72 k-points, spin-polarised) on 4 vCPUs (AMD EPYC).", "Our DFT code, r²SCAN single point, 13 runs (spin-polarised): from 10 s (11 atoms, 240 k-points, light settings) to 45 s (22 atoms, 320 k-points) on 16 vCPUs (AMD EPYC), summing to 4.7 min.", "Our DFT code, r²SCAN relaxation, 3 runs (spin-polarised): from 26 s (11 atoms, 240 k-points, 5 steps) to 59 s (22 atoms, 320 k-points, 4 steps) on 16 vCPUs (AMD EPYC), summing to 2.1 min.", "Our DFT code, r²SCAN single point with band energies (22 atoms, 320 k-points, bands at 236 k-points, spin-polarised): 1.9 min on 16 vCPUs (AMD EPYC).", "Our DFT code, r²SCAN single point with density of states (22 atoms, 80 k-points, 640-point k-mesh for the density of states, spin-polarised): 55 s on 16 vCPUs (AMD EPYC).", "Our DFT code, r²SCAN+SOC single point with density of states (22 atoms, 80 k-points, 640-point k-mesh for the density of states): 3.7 min on 16 vCPUs (AMD EPYC).", "Together these used 3.6 vCPU-hours."]}}